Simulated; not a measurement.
{"title": "Diffusion of W through TaC, by Ta vacancies", "series": ["Guests in TaC, on the Ta site", "W in conducting carbides, on a metal's site"], "method": "Plane-wave PAW DFT in our DFT code, in a neutral periodic cell of the ideal crystal, of fixed size, at 0 K, with no zero-point energy or spin–orbit coupling. The learned potential PET-OMat-S 1.0 proposed starting structures, and gives none of the values. r²SCAN relaxed them with quicker settings: a 2×2×2 k-mesh, a smearing of 0.2 eV, coarser grids, larger cores for a host's late metals, and plane waves that fade out around 390 eV. r²SCAN's energies are single points at those structures, on a 5×5×5 mesh (interpolated from a coarser one) with that cutoff at 390 eV and a search for lower electronic and magnetic states, and are extrapolated from a smearing of 0.1 eV to none. PBEsol, RPBE and optB86b-vdW gave single points on the coarse mesh, with spin only where r²SCAN has moments and with those structures stretched to each one's own lattice, and take r²SCAN's correction for the mesh. HSE06 did likewise at r²SCAN's lattice, for r²SCAN's lowest form and highest saddle alone, though a hybrid on so coarse a mesh is unreliable in a conductor. Tantalum has 13 valence electrons.", "search": "The potential found 13 forms and tried 100 paths between them. r²SCAN then made 28 relaxations, screened the saddles that could matter by single points, and made 18 climbing-image elastic bands, from bent starts. No saddle's vibrations were calculated. The search allows one vacancy, within 5.7 Å of the guest, and at most one host atom on a wrong site, so it leaves out clusters of vacancies. This is diffusion through the perfect lattice, while in a real film grain boundaries are often much faster.", "definitions": "The migration barrier is the highest saddle of the lowest path found on which the guest can travel without end, over the defect's lowest form. The pair has to travel as a whole, so the vacancy must also get round the guest, or leave it and come back. A binding energy is positive where the two attract. The activation energies are the highest saddle over the lone guest on its site, with and without the cost of making the vacancy, and hold at low temperature while few guests are paired. But where a vacancy costs less than the binding energy, most guests on these sites are paired in equilibrium, so the one with equilibrium vacancies counts from the pair, and equals the migration barrier. Clusters aren't allowed for. A guest that prefers another sort of site has to pay that difference too. A removed host atom goes to a reservoir at either of two limits. Each is where the host meets that pure element (body-centred cubic Ta; diamond) or, if that comes first, where the other element's vacancies cost nothing. Each method has its own limits, which are named as in r²SCAN. These are outer bounds, which ignore antisites, the host's other compounds and any that the guest would form. A relaxation volume is by how much the defect would swell a free crystal, and directions are on the conventional cell's three axes.", "known_errors": "Against measurements, the main method's activation energies with equilibrium vacancies, taken at a pure element's chemical potential or midway between the two and not at these records' narrower limits, were 51% off on average (2.25 eV, and at worst 101% too high, for Mo in MoSi₂) for 10 cases in TiC, ZrC, NbC, NiAl, MoSi₂, TiSi₂, CoSi₂ and TiN, and 9 were too high. That misses our mark for the values. The other functionals erred alike. The cell's size and the search's limits explain a part. The rest, which wasn't tested, is probably that real samples are off stoichiometry, and diffuse by clusters of defects or along boundaries. So diffusion in a real film may be many decades faster. The barrier wasn't checked apart from the other terms. In tests, a final mesh 1.6 times as dense moved 9 barriers by 0.01 eV on average (0.4% of their size, and 0.03 eV at most), and 21 vacancies' formation energies by 0.03 eV on average (1.4% of their size, and 0.13 eV at most). Cells of twice the size moved 14 barriers by 0.09 eV on average (3.0% of their size, and 0.39 eV at most), and 12 vacancies' formation energies by 0.07 eV on average (2.3% of their size, and 0.29 eV at most). VASP in our DFT code's place moved 7 barriers by 0.01 eV on average (0.3% of their size, and 0.02 eV at most), and 4 vacancies' formation energies by 0.01 eV on average (0.3% of their size, and 0.02 eV at most). The search can miss a lower path or form. Of 53 routes that a test searched again, twice as hard and with other potentials, 4 ended with a saddle or a resting form over 0.1 eV lower, and 2 with one that much higher, by up to 23% of the barrier. Binding energies are less sure in proportion. The denser mesh moved 7 of them by 0.03 eV on average (9% of their size, and 0.06 eV at most), and the larger cells moved 10 by 0.04 eV (10%, and 0.14 eV at most).", "host": {"name": "TaC", "structure": "rock salt", "space_group": "Fm-3m (225)", "r²SCAN lattice constants, Å": [4.462, 4.462, 4.462], "r²SCAN bulk modulus, GPa": 336, "supercell": "128 sites, at least 12.62 Å from their images", "formation energy, eV per atom": {"r²SCAN": -0.74, "PBEsol": -0.68, "RPBE": -0.65, "optB86b-vdW": -0.7}, "r²SCAN mean Bader charges, e": {"Ta": 2.01, "C": -2.01}, "r²SCAN chemical potentials, in eV from the pure elements'": {"Ta-rich (where C vacancies cost nothing)": {"Ta": -0.85, "C": -0.63}, "C-rich": {"Ta": -1.48, "C": 0.0}}}, "values": {"migration barrier, eV": {"r²SCAN": 4.99, "PBEsol": 5.32, "RPBE": 4.87, "optB86b-vdW": 5.13, "HSE06": 5.21}, "vacancy's formation energy, eV": {"against pure Ta": {"r²SCAN": 3.47, "PBEsol": 4.17, "RPBE": 3.37, "optB86b-vdW": 3.87}, "Ta-rich (where C vacancies cost nothing)": {"r²SCAN": 2.62, "PBEsol": 3.23, "RPBE": 2.48, "optB86b-vdW": 3.07}, "C-rich": {"r²SCAN": 1.99, "PBEsol": 2.81, "RPBE": 2.07, "optB86b-vdW": 2.47}}, "activation energy with equilibrium vacancies, eV": {"Ta-rich (where C vacancies cost nothing)": {"r²SCAN": 7.45, "PBEsol": 8.42, "RPBE": 7.21, "optB86b-vdW": 8.06}, "C-rich": {"r²SCAN": 6.82, "PBEsol": 7.99, "RPBE": 6.79, "optB86b-vdW": 7.46}}, "binding energy of the lowest pair, eV": {"r²SCAN": 0.16, "PBEsol": 0.13, "RPBE": 0.14, "optB86b-vdW": 0.14}, "activation energy at a fixed concentration of vacancies, eV": {"r²SCAN": 4.83, "PBEsol": 5.19, "RPBE": 4.73, "optB86b-vdW": 4.99}, "r²SCAN binding energy of a pair 5.46 Å apart, partly with the quicker settings, eV": 0.05, "the path's highest hop that moves the guest": {"in which": "the guest moves 2.86 Å", "its top over the lowest pair, eV": {"r²SCAN": 4.75, "PBEsol": 5.05, "RPBE": 4.61, "optB86b-vdW": 4.84}}, "directions": "That barrier is for travel in all three dimensions.", "agreement": "r²SCAN, PBEsol, RPBE and optB86b-vdW put the migration barrier from 4.87 to 5.32 eV, a spread of 9% of r²SCAN's value."}, "rates": {"about": "Each is log₁₀ of a rate in s⁻¹, as ν exp(−E/kT) with that functional's energy. ν is 3.8 THz, the frequency in a sine-shaped well of the limiting hop's r²SCAN height, length and mass. That leaves out the entropy and the number of equivalent hops, which can add two or more decades, and an error of 0.1 eV is 0.75 decades at 400 °C.", "one pair's passages over the highest saddle": {"100 °C": {"r²SCAN": -54.8, "PBEsol": -59.2, "RPBE": -53.3, "optB86b-vdW": -56.7}, "400 °C": {"r²SCAN": -24.8, "PBEsol": -27.2, "RPBE": -23.9, "optB86b-vdW": -25.8}, "800 °C": {"r²SCAN": -10.9, "PBEsol": -12.4, "RPBE": -10.3, "optB86b-vdW": -11.5}}}, "the lowest form, in r²SCAN": {"form": "The guest is on a site of Ta, 0.1 Å from its centre. Empty site: Ta (4.6 Å from the guest).", "guest's nearest atoms' distances, Å": {"C": [2.17, 2.21, 2.21, 2.24, 2.24, 2.27]}, "guest's Bader charge, e": 1.6, "guest's Bader volume, Å³": 11.7, "guest's moment, μB": 0.0, "relaxation volume, Å³": -3.7, "atoms around the guest (x y z from it, Å)": "C -2.17 -0.02 -0.02; C 0.11 2.21 -0.02; C 0.11 -0.02 2.21; C 0.11 -0.02 -2.24; C 0.11 -2.24 -0.01; C 2.27 -0.02 -0.02; Ta -2.11 2.18 -0.01; Ta -2.11 -0.02 2.18; Ta -2.12 -0.02 -2.22; Ta -2.12 -2.22 -0.02; Ta 0.09 2.21 2.21; Ta 0.10 2.20 -2.25; Ta 0.10 -2.25 2.21; Ta 0.10 -2.24 -2.24; Ta 2.37 2.14 -0.02; Ta 2.37 -0.02 2.15; Ta 2.38 -0.02 -2.18; Ta 2.38 -2.18 -0.02"}, "the highest saddle, in r²SCAN": {"on a hop in which": "an atom of Ta moves 2.99 Å", "that atom's nearest atoms' distances, Å": {"C": [1.97, 1.99, 2.18, 2.19]}, "guest's nearest atoms' distances, Å": {"C": [2.08, 2.1, 2.1, 2.34, 2.35, 2.47], "Ta": [2.66]}, "guest's Bader charge, e": 1.5, "guest's Bader volume, Å³": 11.7, "guest's moment, μB": 0.0, "relaxation volume, Å³": 4.8, "atoms around the guest (x y z from it, Å)": "C 0.18 -2.07 -0.18; C -2.09 0.18 -0.18; C 0.18 0.18 2.09; C 0.30 0.29 -2.30; C 2.31 0.28 -0.29; C -0.06 2.47 0.05; Ta 1.30 1.95 -1.27; Ta -2.05 0.17 2.05; Ta 0.19 -2.06 2.07; Ta -2.07 -2.08 -0.19; Ta 2.43 -1.98 -0.19; Ta 0.19 -2.00 -2.43; Ta 2.42 0.27 2.02; Ta -2.02 0.27 -2.42; Ta 0.23 2.44 2.10; Ta -2.11 2.45 -0.23"}, "path": {"about": "Energies here are r²SCAN's with the quicker settings, over form A, which is the lowest with the final ones. These hops can be repeated without end, and each round advances the guest by 1.58 Å along [1 0 1] on average.", "forms": {"A": {"energy, eV": 0.0, "form": "The guest is on a site of Ta, 0.1 Å from its centre. Empty site: Ta (4.6 Å from the guest)."}, "B": {"energy, eV": 0.04, "form": "The guest is on a site of Ta, 0.15 Å from its centre. Empty site: Ta (3.0 Å from the guest)."}}, "hops": [{"from": "B", "to": "B", "in which": "an atom of Ta moves 2.99 Å", "top, eV": 4.79}, {"from": "B", "to": "B", "in which": "the guest moves 2.86 Å", "top, eV": 4.61}]}, "run_times": ["r²SCAN relaxation of the perfect supercell, in our DFT code (128 atoms): 65 s on 16 vCPUs (AMD EPYC).", "r²SCAN single points at the full cutoff, on the fine mesh with a search for lower electronic states, and on the coarse mesh, in our DFT code, 7 runs (127 to 128 atoms): 639 to 924 s each on 16 vCPUs (AMD EPYC).", "single points in PBEsol, RPBE, optB86b-vdW, in our DFT code, 4 runs (127 to 128 atoms): 100 to 711 s each on 8 vCPUs (AMD EPYC).", "relaxations of a reference crystal or molecule in each functional, in our DFT code, 8 runs (1 to 8 atoms): 4 to 12 s each on 8 vCPUs (AMD EPYC).", "a search for forms and paths with the learned potential PET-OMat-S 1.0, which only proposes structures (127 atoms): 945 s on 8 vCPUs (Intel Xeon).", "a stretch of the search for the lowest path, which is many r²SCAN relaxations and elastic bands, in our DFT code, 4 runs (127 atoms): 1,468 to 3,219 s each on 16 vCPUs (AMD EPYC).", "single points in HSE06, in our DFT code (127 atoms): 47 s on one H200.", "a search for single sites' forms with the learned potential PET-OMat-S 1.0, which only proposes structures, 2 runs (127 to 128 atoms): 106 to 352 s each on 4 vCPUs (AMD EPYC, Intel Xeon).", "r²SCAN relaxations of one site, in our DFT code, 2 runs (127 to 128 atoms): 224 to 320 s each on 8 vCPUs (AMD EPYC)."]}